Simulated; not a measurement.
{"formula": "VPd6Zn", "space_group": "P4/mmm", "property": "magnetocrystalline anisotropy and orbital moments", "method": {"name": "r²SCAN with spin–orbit coupling, in the projected form, by second variation, summed by tetrahedra", "program": "dft", "known_error": "On 20 ferromagnetic metals in our tests, given their measured structures and orders, it had the measured easy direction for 16 and the anisotropy constant within a factor of two for 10, but another order can reverse its sign. r²SCAN has no unique form for spins that can tilt. On 60 random magnets with small cells, in the DFT code but with smearing, older PAW data and coarser k-meshes, the spin–orbit part in its multicollinear form, which we trust less, differed from the projected form's by a median of 21%, and had the other sign for 6. In the projected form, second variation came within 10% of self-consistent runs for 56 of the 58 of those that had both."}, "notes": ["In the calculated order, spins are opposed in all of the V–V pairs at 3.87 Å and in none at 5.47 Å. The real crystal's pattern can be another.", "The anisotropy is for 0 K, and includes the dipolar energy. We haven't tested the orbital moments against measurements.", "The remaining notes are on the crystal's structure and ground state.", "r²SCAN can give a metal moments that are too large, or that the real one lacks, and can choose the wrong order."], "structure": {"cell": {"a": 3.869, "c": 7.729}, "sites": [["V", "1a", 0, 0, 0], ["Pd", "1c", 0.5, 0.5, 0], ["Pd", "1d", 0.5, 0.5, 0.5], ["Pd", "4i", 0, 0.5, 0.2451], ["Zn", "1b", 0, 0, 0.5]], "relaxed_in": "r²SCAN", "starting_structure": "a calculated one from the Alexandria database"}, "values": {"anisotropy_constant_MJ_per_m3": -0.15, "anisotropy_energy_meV_per_magnetic_atom": -0.11, "easy_plane_at_right_angles_to": "c", "direction_is_clear_of_the_k_point_error": true, "orbital_moments_μB": {"spins along c": {"V": 0.02}, "spins along a": {"V": 0.013}}}, "ground_state": {"method": "r²SCAN", "program": "dft", "energy_above_hull_meV_per_atom": 0, "magnetic_order": "antiferromagnetic"}, "notes_on_the_results": {"notes": ["Spin–orbit coupling is added to the collinear state by second variation. In r²SCAN the spin moments within atomic spheres are V ±1.31 μB.", "The spins lie in the plane at right angles to c. Along c they cost 0.107 meV per magnetic atom more, so K = −0.149 MJ/m³, to within about 0.009 from the k-points and how they are summed.", "In meV per magnetic atom, the energy along a less that along c is made of −0.107 from spin–orbit coupling in second variation with smearing, −0.004 from removing the smearing and +0.003 from the dipolar fields between the atoms (without a sample's shape). Half the change in each element's spin–orbit energy is V −0.010, Pd −0.101, Zn +0.000. That splits what two elements cause together equally between them, and would add up to the first part if second order were exact.", "Orbital moments are means over a site's atoms, projected on orthogonalised (Löwdin) atomic orbitals, in second variation, and positive where parallel to the atom's spin.", "The dipolar part is summed over the spin density of the run without spin–orbit coupling. It leaves out each atom's field on itself, taking an atom to be all the points that lie nearest to it.", "In its projected form, r²SCAN sees the spin density only along the direction that is being tested, so a tilt of the spins away from that direction has no exchange field.", "The finest k-mesh has 1,944 points. The directions' energies are summed on it by tetrahedra, which have no smearing but converge more slowly with the k-mesh. The density, the spin and orbital moments and the elements' shares have a Gaussian smearing of 0.1 eV. The PAW data and the cutoff, of 429 eV, are the defaults of the DFT code."]}, "run_times": {"this_property": ["r²SCAN single point (16 atoms, 243 k-points, spin-polarised): 31 s on 8 vCPUs (Intel Xeon).", "NumPy and SciPy, dipolar sum over the spin density: 8 s on 8 vCPUs (Intel Xeon).", "r²SCAN single point with force-theorem magnetic anisotropy, continued from the converged state (16 atoms, 243 k-points, 1,944-point k-mesh for the non-self-consistent bands, spin-polarised): 7.4 min on 8 vCPUs (Intel Xeon).", "Together these used 65 vCPU-minutes."]}}